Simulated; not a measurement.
{"formula": "K2CoWO2(PO4)2", "space_group": "P4_12_12", "property": "a calculation that gave no result", "of": {"calculation": "the dielectric response"}, "method": {"name": "the dielectric response, for the crystal as relaxed in r²SCAN+U (U = 2.3 eV on Co and 3 eV on W)", "program": "dft"}, "notes": ["Perturbation theory here doesn't take r²SCAN+U with spin. So this calculation moves atoms for the vibrations and the Born charges, and takes the electronic permittivity from HSE06, or failing that from PBEsol. It also repeats the whole in PBEsol, for comparison.", "The remaining notes are on the crystal's structure and ground state.", "In our tests on oxides, the gap in r²SCAN with a U missed measured ones by 0.5 eV on average, and was about as often too wide as too narrow.", "With spin–orbit coupling a gap in r²SCAN+U is usually too narrow, so it needn't be nearer the real one than the gap without.", "r²SCAN+U can choose the wrong magnetic order, or give one to a crystal that really has none."], "caution": "The crystal's structure or ground state is in some doubt; see the notes after the results.", "structure": {"cell": {"a": 9.219, "c": 10.757}, "sites": [["K", "8b", -0.0019, 0.2862, 0.2095], ["Co", "4a", 0.8635, 0.8635, 0], ["W", "4a", 0.3884, 0.3884, 0], ["P", "8b", 0.1708, 0.6763, 0.0038], ["O", "8b", 0.0021, 0.0446, 0.6312], ["O", "8b", 0.0085, 0.682, 0.9838], ["O", "8b", 0.0143, 0.2817, 0.7772], ["O", "8b", 0.2199, 0.7583, 0.1224], ["O", "8b", 0.2386, 0.2452, 0.6437]], "relaxed_in": "r²SCAN+U (U = 2.3 eV on Co and 3 eV on W)", "starting_structure": "a calculated one from the Materials Project"}, "ground_state": {"method": "r²SCAN+U", "program": "dft", "energy_above_hull_meV_per_atom": 0, "magnetic_order": "antiferromagnetic", "kind_of_order_is_decided_in_this_method": false}, "notes_on_the_results": {"notes": ["It was stopped before it finished.", "The remaining notes are on the crystal's structure and ground state.", "The magnetic order is undecided, since the lowest states are too close to rank with confidence.", "The ground state's band edges weren't searched for again with spin–orbit coupling, so its gap with that may be too wide."]}, "run_times": {"this_calculation": ["r²SCAN+U finite-difference Γ-point phonons with their ground state, unfinished (64 atoms, 3×3×3 k-mesh, spin-polarised): 7.3 h on 16 vCPUs (Intel Xeon)."]}}